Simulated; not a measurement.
{"formula": "Gd2AuAl6Si4", "space_group": "R-3m", "property": "magnetic moments under pressure", "method": {"name": "r²SCAN, from cells of slightly less and more volume with the shape and atoms relaxed, at 0 K", "program": "dft", "known_error": "In our tests of r²SCAN on three strongly magnetic metals, the net moment's fall with pressure was within 12% of the measured one in two of them, but three times too small in YFe₂, and in 29 crystals whose d ln m/d ln V was 1 or more, another meta-GGA found no magnetic order in half, and typically differed by a factor of two in the rest."}, "notes": ["The values leave out spin–orbit coupling.", "The remaining notes are on the crystal's structure and ground state.", "r²SCAN can choose the wrong magnetic order in a metal."], "caution": "The crystal's structure or ground state is in some doubt; see the notes after the results.", "structure": {"cell": {"a": 4.185, "c": 50.895}, "sites": [["Gd", "6c", 0, 0, 0.4341], ["Au", "3a", 0, 0, 0], ["Al", "6c", 0, 0, 0.051], ["Al", "6c", 0, 0, 0.1851], ["Al", "6c", 0, 0, 0.3172], ["Si", "6c", 0, 0, 0.1354], ["Si", "6c", 0, 0, 0.2668]], "relaxed_in": "r²SCAN", "starting_structure": "a measured one from the Crystallography Open Database"}, "values": {"log_moment_slope_with_log_volume": 0.01, "hydrostatic_bulk_modulus_GPa": 88.8}, "ground_state": {"method": "r²SCAN", "program": "dft", "energy_above_hull_meV_per_atom": 0, "magnetic_order": "ferromagnetic", "kind_of_order_is_decided_in_this_method": false}, "notes_on_the_results": {"notes": ["With 2% less and more volume (steps of 0.02 in ln V), and the shape and atoms relaxed, in the same magnetic order, the pressure changes by +1.85 and −1.70 GPa, which is a bulk modulus of 88.8 GPa. Each 1% of volume changes a by 0.32% and c by 0.37%.", "The integral of the spin density's size, which is 1.14 μB per atom, changes by −0.02% when squeezed and by +0.03% when stretched, so d ln m/d ln V is 0.01. The net moment changes by +0.001 and +0.003 μB per formula unit.", "The remaining notes are on the crystal's structure and ground state.", "The magnetic order is undecided, since the lowest states are too close to rank with confidence."]}, "run_times": {"this_property": ["r²SCAN relaxation in a fixed cell, 5 runs (13 atoms, 361 k-points, spin-polarised): from 16 s (1 step) to 30 s (4 steps) on 16 vCPUs (AMD EPYC), summing to 1.9 min."]}}